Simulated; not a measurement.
{"formula": "CrMn2Si6", "space_group": "C222", "property": "relaxed structure and formation energy", "method": {"name": "r²SCAN", "program": "dft", "known_error": "On alloys and other crystals with few anions or none in our tests, it missed measured formation enthalpies by 0.05 eV per atom and volumes by 1.5% on average. Its competing phases and elements may have used any of our builds. Put on one zero, their energies agreed within 0.13 meV per atom in nine of ten, but about one magnetic run in fifty ended in another state."}, "notes": ["A learned potential took the relaxation's first steps, and DFT finished it. No distortion of lower symmetry was looked for, except any that an order of spins or orbitals brings, so the crystal may be unstable against one.", "The hull is built from a list of measured and predicted phases of these elements, in the same method. Most of those were relaxed by a learned potential and then loosely by DFT, which in a few left the potential's cell as it was.", "In our tests the cohesive energies of 22 transition metals missed by 0.4 eV per atom on average, and a compound carries its elements' errors in proportion.", "A label such as Si1 counts that element's sites, in the structure's order.", "Our list of phases has no other structure of this formula, so none was compared.", "r²SCAN puts the magnetic metals Cr, Fe and Co too low in energy beside many of their compounds, so one that has been made can seem unstable, most of all where that element is among its competing phases. In our tests, the formation energies of CoSb, Co₂P, Zr₂Co, HfCo₂, FeGe, FeSi and Cr₃Si lay about 0.1 to 0.2 eV per atom above measured ones, but those of Pt's alloys with Cr or Fe (CrPt₃, FePt, FePt₃ and Fe₃Pt) lay about as far below.", "Its gap is called direct or indirect in the zone of the magnetic cell, which is twice as large as the crystal's primitive cell and folds its bands.", "r²SCAN can choose the wrong magnetic order, or give one to a crystal that really has none."], "caution": "Some of these results are doubtful; see the notes after them.", "values": {"formation_energy_eV_per_atom": -0.165, "energy_above_hull_meV_per_atom": 82, "cohesive_energy_eV_per_atom": 4.38, "band_gap_eV": 0.19, "gap_is_direct": false, "least_direct_gap_eV": 0.29, "density_g_per_cm3": 5.26, "volume_Å3_per_atom": 11.6, "magnetic_order": "antiferromagnetic", "kind_of_order_is_decided_in_this_method": true, "net_moment_μB_per_formula_unit": 0.0, "dimensions_of_bonding": 3, "is_polar": false, "nearest_neighbours_Å": {"Mn–Si": 2.42, "Si–Si": 2.46, "Cr–Si": 2.48}, "neighbours": {"Cr": "10 Si (4 at 2.48, 2 at 2.50 and 4 at 2.52 Å) and 4 Mn at 3.00 Å", "Mn": "10 Si (2 at 2.42, 4 at 2.50 and 4 at 2.51 Å) and 2 Cr at 3.00 Å", "Si1": "2 Mn at 2.42 Å, 5 Si (2 at 2.48, 1 at 2.49 and 2 at 2.52 Å) and 3 Cr (1 at 2.50 and 2 at 2.52 Å)", "Si2": "5 Si (1 at 2.46, 2 at 2.48 and 2 at 2.52 Å), 1 Cr at 2.48 Å and 4 Mn (2 at 2.50 and 2 at 2.51 Å)"}, "shortest_distances_of_other_pairs_Å": {"Mn–Mn": 3.13}, "lowest_mixture_of_other_formulas": [{"formula": "Mn4Si7", "space_group": "C2/m", "share_of_atoms": 0.611, "formation_energy_eV_per_atom": -0.258, "structure_is_from": "our own calculations"}, {"formula": "CrSi2", "space_group": "I4/mmm", "share_of_atoms": 0.333, "formation_energy_eV_per_atom": -0.267, "structure_is_from": "the Materials Project"}, {"formula": "Si", "share_of_atoms": 0.056}], "energy_above_that_mixture_meV_per_atom": 82}, "structure": {"cell": {"a": 4.373, "b": 7.481, "c": 6.381}, "sites": [["Cr", "2a", 0, 0, 0], ["Mn", "4k", 0.25, 0.25, 0.6753], ["Si", "4g", 0, 0.3338, 0], ["Si", "8l", 0.25, 0.0843, 0.3346]], "relaxed_in": "r²SCAN", "before_relaxation": {"source": "a calculated one from the Alexandria database", "space_group": "C222", "cell": {"a": 4.402, "b": 7.551, "c": 6.396}, "sites": [["Cr", "2a", 0, 0, 0], ["Mn", "4k", 0.25, 0.25, 0.6732], ["Si", "4g", 0, 0.3334, 0], ["Si", "8l", 0.2493, 0.0839, 0.3347]]}}, "notes_on_the_results": {"notes": ["The formation energy is relative to antiferromagnetic bcc Cr, antiferromagnetic δ-Mn (lower in r²SCAN than its usual form) and diamond Si.", "The CrSi₂ in the mixture lies 21 meV per atom below a measured form, which is in space group P6_422 (COD 1532201).", "Calculated moments can open a gap as narrow as this crystal's in one that is really a metal, as r²SCAN's do in TaSe₂, though a real gap may also be wider."]}, "run_times": {"relaxation_and_ground_state": ["The learned potential PET-OMat, first guess at the structure, which DFT may not use (9 atoms): 12 s on 4 vCPUs (AMD EPYC).", "r²SCAN single point, 11 runs (9 atoms): from 11 s (500 k-points, light settings) to 24 s (360 k-points, spin-polarised, light settings) on 4 vCPUs, summing to 3.3 min.", "r²SCAN single point, 16 runs (spin-polarised): from 7 s (9 atoms, 360 k-points, light settings) to 33 s (18 atoms, 240 k-points, light settings) on 16 vCPUs, summing to 4.5 min.", "r²SCAN relaxation, 4 runs (spin-polarised): from 11 s (9 atoms, 360 k-points, 6 steps) to 32 s (18 atoms, 192 k-points, 8 steps) on 16 vCPUs, summing to 72 s.", "r²SCAN single point with band energies, 4 runs (18 atoms, 192 k-points, spin-polarised): from 16 s (bands at 15 k-points) to 29 s (bands at 53 k-points) on 16 vCPUs, summing to 89 s.", "Together these used 2.1 vCPU-hours."]}}